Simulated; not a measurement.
{"formula": "C16H8Br6IS12", "space_group": "P-1", "property": "optical response and colour of a metal", "method": {"name": "r²SCAN+rVV10", "program": "dft", "known_error": "In our tests on 21 metals, its reflectance near 633 nm missed the measured one by 4 percentage points in the median, but by 19 to 28 in copper, TiN and AuAl₂, and in an earlier test by 38 in VN."}, "notes": ["The spectrum is that of independent particles, without local fields or spin–orbit coupling. The free electrons' damping isn't calculated, but taken as 0.1 eV. The transitions between bands are smeared by 0.1 eV, and their lifetimes, which would smooth peaks and dips, are left out.", "A reflectance is a flat surface's at normal incidence, and the colour is that of its mirror reflection in daylight. They and ε are means over polarisations. The film is free-standing and has that mean ε, and the sunlight is AM1.5G. The sphere is far smaller than the wavelength, and a value for a range is a mean over photon energy.", "The lowest plasmon is taken as the first energy at which ε₁ rises through zero with an ε₂ under 2, or under 5 if that zero is sharp. The strongest peak of energy loss can lie far higher."], "structure": {"cell": {"a": 6.639, "b": 7.326, "c": 15.675, "alpha": 95.15, "beta": 98.36, "gamma": 103.97}, "sites": [["C", "2i", 0.0862, 0.5558, 0.3045], ["C", "2i", 0.0927, 0.5071, 0.114], ["C", "2i", 0.116, 0.5962, 0.8642], ["C", "2i", 0.2705, 0.0969, 0.3343], ["C", "2i", 0.2752, 0.5479, 0.2823], ["C", "2i", 0.3609, 0.695, 0.4437], ["C", "2i", 0.457, 0.0907, 0.312], ["C", "2i", 0.4595, 0.7718, 0.5262], ["H", "2i", 0.1068, 0.45, 0.049], ["H", "2i", 0.1111, 0.6599, 0.1171], ["H", "2i", 0.1311, 0.7481, 0.8677], ["H", "2i", 0.247, 0.5723, 0.909], ["S", "2i", 0.0901, 0.6525, 0.411], ["S", "2i", 0.1629, 0.5101, 0.7586], ["S", "2i", 0.2682, 0.1822, 0.4413], ["S", "2i", 0.3181, 0.4633, 0.1813], ["S", "2i", 0.3217, 0.8324, 0.6063], ["S", "2i", 0.4976, 0.6384, 0.363], ["I", "1a", 0, 0, 0], ["Br", "2i", 0.0106, 0.013, 0.2613], ["Br", "2i", 0.3588, 0.2277, 0.9641], ["Br", "2i", 0.4936, 0.9949, 0.2025]], "relaxed_in": "r²SCAN+rVV10", "starting_structure": "a measured one from the Crystallography Open Database"}, "values": {"unscreened_plasma_energy_of_free_electrons_eV": 0.78, "least_unscreened_plasma_energy_over_polarisations_eV": 0.04, "polarisation_of_plasmon_and_onset": "in the direction in which the crystal conducts best", "lowest_plasmon_eV": 0.52, "interband_onset_eV": 1.16, "width_of_clear_window_above_plasmon_eV": 0.64, "reflectance_percent": {"450 nm": 19, "550 nm": 17, "633 nm": 15, "650 nm": 14}, "permittivity_at_633_nm": {"ε1": 5.1, "ε2": 0.18}, "interband_ε2": {"0.5 eV": 0.73, "0.75 eV": 1.8, "1 eV": 1.0, "1.25 eV": 2.5, "1.5 eV": 0.19, "2 eV": 0.18, "3 eV": 1.8, "5 eV": 2.6}, "colour_CIELAB": {"L*": 48, "a*": -4, "b*": -4, "C*": 5}, "sunlight_absorbed_by_an_opaque_piece_percent": 84, "daylight_through_a_10_nm_film_percent": 89, "width_of_hyperbolic_range_eV": 0.17, "absorption_of_a_small_sphere_in_water_um2_per_um3": {"400 to 700 nm": 3.4, "700 to 1350 nm": 2.1}, "mean_interband_ε2_from_800_to_2500_nm": 1.4}, "ground_state": {"method": "r²SCAN+rVV10", "program": "dft", "energy_above_hull_meV_per_atom": 241, "magnetic_order": "none"}, "notes_on_the_results": {"notes": ["The free electrons' plasma energy is 0.78 eV (1.2 at 48° from a, 0.6 at 34° from b and 0.0 perpendicular to the ab plane). The plasmon is given for light polarised in the direction in which the crystal conducts best. With the transitions between bands, the lowest plasmon lies at 0.52 eV, where that polarisation's ε₁ rises through zero and ε₂, with the free electrons' part, is 1.1.", "Up to 8 eV, the mean ε₂ of the transitions between bands has 5 peaks, of which the lowest in energy and the most prominent are 1.9 at 0.7 eV, 4.1 at 1.2 eV, 5.0 at 3.9 eV and 3.1 at 5.3 eV. For light polarised in the direction in which the crystal conducts best, the ε₂ of the transitions between bands first reaches 1 at 1.16 eV. It stays under 1 from the plasmon up to 1.16 eV, which is a clear window of 0.64 eV.", "At 633 nm, depending on the polarisation, the reflectance runs from 9 to 19%, a contrast of 10 points.", "Between 0.5 and 5 eV, a small sphere of it in water absorbs with its most prominent peak at 4.20 eV, where its cross-section for each volume is 37 μm² per μm³ and ε is −1.4 + 3.3i for the polarisation that absorbs most. The sphere's plasmon needs ε₁ near −3.5 and a small ε₂.", "From 0.3 eV, the lowest energy that is looked at, to 0.47 eV the crystal is hyperbolic: ε₁ is negative for one polarisation and positive for another, and in both larger in size than ε₂. The loss matters least at 0.31 eV, where ε is −9.2 + 4.7i at 51° from b and 8.6 + 0.72i at 18° from c. Its upper end is set by the negative ε₁, and just beyond it ε is −1.3 + 1.3i at 44° from b.", "The remaining notes are on the crystal's structure and ground state.", "The ground state's Fermi level lies about 0.2 eV below a gap of about 1.0 eV, with 1 hole between them for every 43 atoms."]}, "run_times": {"this_property": ["r²SCAN+rVV10 single point with independent-particle optics (43 atoms, 100 k-points, 50-point k-mesh for the optics, 316 bands, k·p interpolation between the k-points): 4.9 min on 16 vCPUs (Intel Xeon)."]}}